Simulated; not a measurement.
{"formula": "NaDy(SO4)2·H2O", "space_group": "P3_121", "property": "piezoelectric response", "method": {"name": "r²SCAN, from the Berry phases and stresses of strained cells, the Born charges and the vibrations at Γ, at 0 K", "program": "our DFT code", "known_error": "In our tests of r²SCAN on three crystals like wurtzite, d₃₃ was 2 to 20% from the measured one, and a soft crystal's coefficients, or those whose electrons' and atoms' parts largely cancel, can be much further off; none of those tests used our PAW files with 4f in the core."}, "notes": ["The remaining notes are on the crystal's structure and ground state.", "Dy is calculated as trivalent, with its 4f electrons held in the core, so their moment and levels are left out. Its PAW file is pslibrary's, regenerated with an added f projector that was set by agreement with VASP.", "The gap in r²SCAN is usually too narrow, but the 4f levels that are left out, above all Pr's and Tb's, can really lie inside a wide gap, and make the real one narrower still."], "caution": "Some of these results are doubtful; see the notes after them.", "values": {"largest_longitudinal_e_C_per_m2": null, "largest_longitudinal_d_pC_per_N": null, "largest_shear_d_pC_per_N": null, "size_of_hydrostatic_d_pC_per_N": null, "largest_longitudinal_g_mV_m_per_N": null, "largest_thickness_coupling_k2_percent": null, "largest_shear_thickness_coupling_k2_percent": null, "largest_clamped_film_e31f_C_per_m2": null, "largest_harvesting_figure_GPa": null, "e_C_per_m2": null, "d_pC_per_N": null}, "structure": {"cell": {"a": 6.827, "c": 12.661}, "sites": [["Na", "3a", 0.4739, 0, "1/3"], ["Dy", "3b", 0.4374, 0, "5/6"], ["H", "6c", 0.0406, 0.9503, 0.5442], ["S", "6c", 0.0142, 0.4572, 0.4069], ["O", "3b", 0.089, 0, "5/6"], ["O", "6c", 0.1254, 0.3839, -0.0043], ["O", "6c", 0.1331, 0.6496, 0.3332], ["O", "6c", 0.1284, 0.6214, 0.8508], ["O", "6c", 0.1736, 0.4148, 0.4677]], "relaxed_in": "r²SCAN", "starting_structure": "a calculated one from the Materials Project"}, "ground_state": {"method": "r²SCAN", "program": "our DFT code", "energy_above_hull_meV_per_atom": 0, "magnetic_order_without_4f_moments": "none"}, "notes_on_the_results": {"notes": ["No reliable coefficients were found. A vibration at Γ is imaginary, at 138i cm⁻¹, so in r²SCAN the crystal would distort, unless zero-point motion or heat holds it. The response to a strain is given only at a minimum. That vibration's kinetic energy is 49% O and 47% H. Moving the atoms along the vibration at 138i cm⁻¹ would lower the space group to P3_1."]}, "run_times": {"this_property": ["Our DFT code, r²SCAN DFPT Γ-point phonons, permittivity and Born charges with their ground state (45 atoms, 36 k-points): 84 min on 16 vCPUs (Intel Xeon)."]}}